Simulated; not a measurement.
{"formula": "Co3RuIr3", "space_group": "P6_3/m", "property": "relaxed structure and formation energy", "method": {"name": "r²SCAN", "program": "dft", "known_error": "On magnetic metals in our tests, it missed measured formation enthalpies by 0.08 eV per atom and volumes by 2% on average. Its competing phases and elements may have used any of our builds. Put on one zero, their energies agreed within 0.13 meV per atom in nine of ten, but about one magnetic run in fifty ended in another state."}, "notes": ["A learned potential took the relaxation's first steps, and DFT finished it. No distortion of lower symmetry was looked for, except any that an order of spins or orbitals brings, so the crystal may be unstable against one.", "The values with spin–orbit coupling rest on a further run, with no atom moved and the spins started along c. All the others leave it out.", "The hull is built from a list of measured and predicted phases of these elements, in the same method. Most of those were relaxed by a learned potential and then loosely by DFT, which in a few left the potential's cell as it was.", "In our tests the cohesive energies of 22 transition metals missed by 0.4 eV per atom on average, and a compound carries its elements' errors in proportion.", "The states at the Fermi level are averaged over about 0.1 eV.", "The formation energy is relative to ferromagnetic fcc Co (lower in r²SCAN than its usual form), hcp Ru and fcc Ir.", "Our list of phases has no other structure of this formula, so none was compared.", "r²SCAN puts the magnetic metals Cr, Fe and Co too low in energy beside many of their compounds, so one that has been made can seem unstable, most of all where that element is among its competing phases. In our tests, the formation energies of CoSb, Co₂P, Zr₂Co, HfCo₂, FeGe, FeSi and Cr₃Si lay about 0.1 to 0.2 eV per atom above measured ones, but those of Pt's alloys with Cr or Fe (CrPt₃, FePt, FePt₃ and Fe₃Pt) lay about as far below.", "The magnetic orders were compared without spin–orbit coupling, which is strong on Ru, and can change which is lowest.", "r²SCAN can give a metal moments that are too large, or that the real one lacks, and can choose the wrong order."], "caution": "Some of these results are doubtful; see the notes after them.", "structure": {"cell": {"a": 6.995, "c": 4.265}, "sites": [["Co", "6h", 0.4791, 0.1016, 0.25], ["Ru", "2c", "1/3", "2/3", 0.25], ["Ir", "6h", 0.0489, 0.7995, 0.25]], "relaxed_in": "r²SCAN", "before_relaxation": {"source": "a calculated one from the Alexandria database", "space_group": "P6_3/m", "cell": {"a": 7.023, "c": 4.248}, "sites": [["Co", "6h", 0.4811, 0.1, 0.25], ["Ru", "2c", "1/3", "2/3", 0.25], ["Ir", "6h", 0.0469, 0.7972, 0.25]]}}, "values": {"formation_energy_eV_per_atom": 0.083, "energy_above_hull_meV_per_atom": 107, "cohesive_energy_eV_per_atom": 5.89, "band_gap_eV": 0.0, "states_at_fermi_level_per_eV_per_atom": 1.01, "unenhanced_sommerfeld_coefficient_mJ_per_K2_per_mol_of_atoms": 2.39, "density_g_per_cm3": 15.7, "volume_Å3_per_atom": 12.91, "magnetic_order": "antiferromagnetic", "kind_of_order_is_decided_in_this_method": true, "net_moment_μB_per_formula_unit": 0.0, "formation_energy_with_spin_orbit_eV_per_atom": 0.077, "band_gap_with_spin_orbit_eV": 0.0, "states_at_fermi_level_with_spin_orbit_per_eV_per_atom": 1.01, "dimensions_of_bonding": 3, "is_polar": false, "nearest_neighbours_Å": {"Co–Co": 2.58, "Ru–Ir": 2.58}, "neighbours": {"Co": "4 Co (2 at 2.58 and 2 at 2.66 Å), 5 Ir at 2.58 to 2.68 Å and 3 Ru (2 at 2.60 and 1 at 2.68 Å) [anticuboctahedron]", "Ru": "3 Ir at 2.58 Å and 9 Co (6 at 2.60 and 3 at 2.68 Å) [anticuboctahedron]", "Ir": "1 Ru at 2.58 Å, 5 Co at 2.58 to 2.68 Å and 6 Ir (4 at 2.67 and 2 at 2.77 Å) [anticuboctahedron]"}, "lowest_mixture_of_other_formulas": [{"formula": "RuIr5", "space_group": "Cmmm", "share_of_atoms": 0.429, "formation_energy_eV_per_atom": -0.038, "structure_is_from": "Alexandria"}, {"formula": "Co", "share_of_atoms": 0.429}, {"formula": "RuIr", "space_group": "Pmma", "share_of_atoms": 0.143, "formation_energy_eV_per_atom": -0.052, "structure_is_from": "our own calculations"}], "energy_above_that_mixture_meV_per_atom": 107}, "notes_on_the_results": {"notes": ["In its magnetic order, a distortion shifts atoms by up to 0.02 Å, which is averaged out in the structure that is given."]}, "run_times": {"relaxation_and_ground_state": ["The learned potential PET-OMat, first guess at the structure, which DFT may not use (14 atoms): 10 s on 4 vCPUs (AMD EPYC).", "r²SCAN single point, 2 runs (14 atoms): 8 s (324 k-points, light settings) and 9 s (96 k-points, spin-polarised) on 4 vCPUs (AMD EPYC).", "r²SCAN single point, 19 runs (spin-polarised): from 11 s (14 atoms, 324 k-points, light settings) to 62 s (28 atoms, 162 k-points, light settings) on 16 vCPUs, summing to 8.9 min.", "r²SCAN relaxation, 5 runs (spin-polarised): from 11 s (14 atoms, 243 k-points, 6 steps) to 2.4 min (28 atoms, 135 k-points, 5 steps) on 16 vCPUs, summing to 4.3 min.", "r²SCAN single point with band energies (28 atoms, 288 k-points, bands at 182 k-points, spin-polarised): 1.7 min on 16 vCPUs (AMD EPYC).", "r²SCAN single point with density of states (28 atoms, 70 k-points, 560-point k-mesh for the density of states, spin-polarised): 62 s on 16 vCPUs (AMD EPYC).", "r²SCAN+SOC single point with density of states (28 atoms, 70 k-points, 560-point k-mesh for the density of states): 5.0 min on 16 vCPUs (AMD EPYC).", "Together these used 5.6 vCPU-hours."]}}